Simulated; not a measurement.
{"formula": "YRhCu", "space_group": "Cmcm", "property": "orbital make-up of the electronic states", "method": {"name": "r²SCAN, with Löwdin's projections of the states", "program": "our DFT code", "known_error": "In our tests on 61 crystals, our DFT code and VASP agreed within 0.05 eV on a centre and 1 point on a share nine times in ten, but another choice of orbitals often changes a share by 10 to 60% of itself, and typically moves a centre by 0.1 eV, or by 0.3 for an early metal's d and 0.7 for a metal's p."}, "notes": ["Our DFT code projects the states on free atoms' orbitals, made orthogonal by Löwdin's method, and our own script averages over energy, so counts and shares are approximate.", "A shell's centre is the mean energy of the middle 80% of its filled states, over all its element's atoms, and its marks are the means around their 10% and 90% points. Its count includes its share of the bonds, so a formally empty shell has one too.", "Energies are from the Fermi level, and states are counted down to −12 eV, or −17 for Y 4d. A shell may have gaps between its marks, so its centre is a mean and needn't be a level. Weight in a distant band can pull a mark far out, and the centre too.", "Densities of states are of both spins, and are converged to about 5%, except beside narrow peaks and in dips. Those at the Fermi level are averaged over about 0.1 eV, so beside a steep edge they take in its tail.", "The rest of the states lies in shells that aren't named, such as most elements' outer s, or in no orbital, as between the atoms. Most metals' empty p shells aren't projected on, so their neighbours' counts and shares take in part of that weight.", "The d shell of Y is wide enough to take in part of the neighbours' states, so its weight in the filled states and at the Fermi level can be too high."], "structure": {"cell": {"a": 4.152, "b": 9.631, "c": 5.341}, "sites": [["Y", "4c", 0, 0.2977, 0.25], ["Rh", "4c", 0, 0.5894, 0.25], ["Cu", "4a", 0, 0, 0]], "relaxed_in": "r²SCAN", "starting_structure": "a calculated one from the Alexandria database"}, "values": {"filled_shells": {"Y 4d": {"electrons_per_atom": 2.0, "centre_eV": -2.47, "lower_mark_eV": -4.4, "upper_mark_eV": -0.6}, "Rh 4d": {"electrons_per_atom": 8.5, "centre_eV": -2.33, "lower_mark_eV": -3.9, "upper_mark_eV": -1.1}, "Cu 3d": {"electrons_per_atom": 9.7, "centre_eV": -2.92, "lower_mark_eV": -3.9, "upper_mark_eV": -1.6}}, "states_at_the_fermi_level_per_eV_per_atom": 0.44, "mean_states_per_eV_per_atom_in_ranges_from_the_fermi_level": {"−1.5 to 0 eV": 0.83, "−0.3 to 0 eV": 0.41, "0 to 0.3 eV": 0.59, "0 to 1.5 eV": 0.54}, "shares_at_the_fermi_level_percent": {"Y 4d": 36, "Rh 4d": 23, "Cu 3d": 9, "the rest": 32}, "states_at_the_fermi_level_per_eV_per_atom_of_its_element": {"Y 4d": 0.48, "Rh 4d": 0.31, "Cu 3d": 0.12}}, "ground_state": {"method": "r²SCAN", "program": "our DFT code", "energy_above_hull_meV_per_atom": 47, "magnetic_order": "none"}, "notes_on_the_results": {"notes": ["Within 1.5 eV of the Fermi level the density of states, per eV and atom and averaged over about 0.1 eV, is highest (2.84) at the lower end of that range. Within 1.5 eV of the Fermi level it is lowest (0.40) at −0.10 eV."]}, "run_times": {"this_property": ["Our DFT code, r²SCAN single point with density of states (6 atoms, 567 k-points, 3,468-point k-mesh for the density of states): 20 s on 16 vCPUs (AMD EPYC)."]}}